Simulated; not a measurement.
{"formula": "PrB2O4Cl", "space_group": "P-1", "property": "band gap", "method": {"name": "HSE06, without phonons or spin–orbit coupling", "program": "our DFT code"}, "notes": ["Real 4f levels can lie within the gap, and absorb light below it.", "Coordinates of k are in the reciprocal axes of the conventional cell.", "The remaining notes are on the crystal's structure and ground state.", "Pr is calculated as trivalent, with its 4f electrons held in the core, so their moment and levels are left out. Its PAW file is pslibrary's, regenerated with an added f projector that was set by agreement with VASP.", "Pr's filled 4f level can really lie above the anions' bands, and narrow the gap greatly. Pr₂O₃'s measured optical gap is 3.9 eV (quoted by Boust et al., arXiv:2110.00400), while in our test HSE06 gave 5.3 with Pr's 4f shell frozen."], "structure": {"cell": {"a": 4.218, "b": 6.573, "c": 8.125, "alpha": 82.1, "beta": 89.05, "gamma": 72.12}, "sites": [["Pr", "2i", 0.2118, 0.0321, 0.2215], ["B", "2i", 0.1692, 0.3489, 0.8533], ["B", "2i", 0.4339, 0.4376, 0.1934], ["O", "2i", 0.0956, 0.464, 0.176], ["O", "2i", 0.163, 0.1525, 0.9206], ["O", "2i", 0.3681, 0.7639, 0.7915], ["O", "2i", 0.4823, 0.3726, 0.8175], ["Cl", "2i", 0.1463, 0.2019, 0.5424]], "relaxed_in": "r²SCAN", "starting_structure": "a measured one from the Crystallography Open Database"}, "values": {"band_gap_eV": 6.6, "gap_type": "direct", "valence_top_at": "zone-boundary point k = (0, 0, 0.5)", "conduction_bottom_at": "zone-boundary point k = (0, 0, 0.5)", "least_direct_gap_eV": 6.6}, "ground_state": {"method": "r²SCAN", "program": "our DFT code", "energy_above_hull_meV_per_atom": 0, "band_gap_eV": 5.73, "magnetic_order_without_4f_moments": "none"}, "notes_on_the_results": {"notes": ["The conduction bands are as low at a point near k = (0, 0.1, 0.35), to within 0.01 eV."], "on_the_method": {"known_error": "In our tests on 19 crystals other than halides to which it gave over 6 eV, HSE06 missed the measured gap, mostly an edge of absorption, by 0.65 eV on average, and was usually too narrow."}}, "run_times": {"this_property": ["Our DFT code, HSE06 single point with band energies (16 atoms, 30 k-points, bands at 7 k-points): 78 s on 16 vCPUs (AMD EPYC)."]}}